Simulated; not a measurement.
{"formula": "Bi4Cu4S9", "space_group": "Pnma", "property": "band gap", "method": {"name": "HSE06, without phonons or spin–orbit coupling, but for the values that name the coupling", "program": "dft", "known_error": "In our tests on 56 compounds of Tl, Pb or Bi, HSE06 without spin–orbit coupling missed the measured gap by 0.5 eV on average, and was usually too wide."}, "notes": ["The change that spin–orbit coupling makes to the gap is from HSE06 made self-consistent with it.", "In our tests on 16 gaps under 4 eV, HSE06 with the coupling was 0.2 eV narrower than measured on average, and it can be 1 eV narrower in an ionic crystal.", "The remaining notes are on the crystal's structure and ground state.", "The ground state's band edges weren't searched for again with spin–orbit coupling, so its gap with that may be too wide. The ground state's two gaps alone don't show whether spin–orbit coupling has inverted the bands."], "caution": "The crystal's structure or ground state is in some doubt; see the notes after the results.", "structure": {"cell": {"a": 31.896, "b": 3.924, "c": 11.616}, "sites": [["Bi", "4c", 0.0275, 0.25, 0.1302], ["Bi", "4c", 0.2205, 0.25, 0.8524], ["Bi", "4c", 0.3918, 0.25, 0.2644], ["Bi", "4c", 0.4097, 0.25, 0.896], ["Cu", "4c", 0.0153, 0.25, 0.5816], ["Cu", "4c", 0.1362, 0.25, 0.1122], ["Cu", "4c", 0.1947, 0.25, 0.5657], ["Cu", "4c", 0.3053, 0.25, 0.6575], ["S", "4c", 0.0203, 0.25, 0.3691], ["S", "4c", 0.0303, 0.25, 0.8842], ["S", "4c", 0.0857, 0.25, 0.6089], ["S", "4c", 0.1435, 0.25, 0.9195], ["S", "4c", 0.154, 0.25, 0.4027], ["S", "4c", 0.1899, 0.25, 0.2473], ["S", "4c", 0.2628, 0.25, 0.5068], ["S", "4c", 0.3165, 0.25, 0.1733], ["S", "4c", 0.4023, 0.25, 0.6683]], "relaxed_in": "r²SCAN", "starting_structure": "a measured one from the Crystallography Open Database"}, "values": {"band_gap_eV": 1.55, "gap_type": "direct", "valence_top_at": "Γ", "conduction_bottom_at": "Γ", "least_direct_gap_eV": 1.55, "band_gap_with_spin_orbit_eV": 0.98, "least_direct_gap_with_spin_orbit_eV": 0.98}, "ground_state": {"method": "r²SCAN", "program": "dft", "energy_above_hull_meV_per_atom": 17, "band_gap_eV": 0.94, "band_gap_with_spin_orbit_eV": 0.46, "magnetic_order": "none"}, "notes_on_the_results": {"notes": ["The remaining notes are on the crystal's structure and ground state.", "Learned potentials relaxed some other structures of this formula and put them higher, and DFT didn't calculate them, so one may still be lower."]}, "run_times": {"this_property": ["HSE06 single point with band energies, 2 runs (68 atoms): 99 s (6 k-points, bands at 3 k-points) and 1.8 min (10 k-points, bands at 2 k-points) on 32 vCPUs (AMD EPYC).", "HSE06+SOC single point with band energies (68 atoms, 10 k-points, bands at 1 k-point): 16 min on 32 vCPUs (AMD EPYC).", "Together these used 10 vCPU-hours."]}}